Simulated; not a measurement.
{"formula": "La2CoRuO6", "space_group": "P2_1/c", "property": "band gap", "method": {"name": "HSE06, without phonons or spin–orbit coupling", "program": "dft", "known_error": "In our tests on 44 magnetic insulators of 3d metals, HSE06 missed the measured gap, mostly an edge of absorption, by 0.7 eV on average, and was usually too wide."}, "notes": ["An atomic sphere holds only a third to three quarters of a 4d or 5d ion's spin.", "Coordinates of k are in the reciprocal axes of the conventional cell.", "The remaining notes are on the crystal's structure and ground state.", "r²SCAN+U can choose the wrong magnetic order, or give one to a crystal that really has none."], "caution": "Some of these results are doubtful; see the notes after them.", "values": {"band_gap_eV": 1.86, "gap_type": "direct", "valence_top_at": "zone-boundary point k = (0.5, 0.5, 0)", "conduction_bottom_at": "zone-boundary point k = (0.5, 0.5, 0)", "least_direct_gap_eV": 1.86, "sizes_of_the_largest_moments_within_atomic_spheres_μB": {"Co": 2.6, "Ru": 1.17}}, "structure": {"cell": {"a": 5.558, "b": 5.769, "c": 9.57, "beta": 125.3}, "sites": [["La", "4e", 0.2661, 0.0538, 0.7495], ["Co", "2a", 0, 0, 0], ["Ru", "2d", 0.5, 0, 0.5], ["O", "4e", 0.1722, 0.02, 0.259], ["O", "4e", 0.25, 0.7028, 0.044], ["O", "4e", 0.3473, 0.2081, 0.0464]], "relaxed_in": "r²SCAN+U (U = 2.3 eV on Co)", "starting_structure": "a calculated one from the Materials Project"}, "ground_state": {"method": "r²SCAN+U", "program": "dft", "energy_above_hull_meV_per_atom": 0, "band_gap_eV": 0.44, "magnetic_order": "antiferromagnetic"}, "notes_on_the_results": {"notes": ["The valence bands are as high at the zone-boundary point k = (0.5, 0.5, −0.5), to within 0.01 eV.", "HSE06 can hold up moments and open a false gap in a compound of a 4d or 5d metal that is really a metal, as many ruthenates and molybdates are.", "The remaining notes are on the crystal's structure and ground state.", "The ground state leaves out spin–orbit coupling, which is strong on Ru, and can change or remove the moments, and with them the order and any gap."]}, "run_times": {"this_property": ["HSE06 single point with band energies (20 atoms, 36 k-points, bands at 6 k-points, spin-polarised): 1.9 min on 16 vCPUs (AMD EPYC)."]}}